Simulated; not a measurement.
{"formula": "MoSi2", "space_group": "P6_222", "property": "a dopant's or impurity's charge states, levels and formation energy", "of": {"defect": "interstitial H"}, "series": ["Guests between the atoms in MoSi2 (P6_222)", "H between the atoms in different crystals"], "results": {"r²SCAN": {"method": {"name": "r²SCAN supercell at one k-point, searched from several starting structures in PBEsol, corrected for its size, and set against HSE06's band edges, with the energies of the states that are stable or nearly so from a larger supercell of 162 atoms at four k-points", "program": "VASP 6.6.1 for the supercells and the alignment of the band edges, and our DFT code for the host's permittivities, gap in HSE06 and competing phases, with our own scripts for the search, the relaxations and the size correction", "known_error": "As it's run here, 10 levels of interstitial hydrogen were 0.07 eV from measured ones on average, or 25% of their mean depth, and mostly too deep. For impurities of all sorts it missed our pass mark in Ge, since it lacked over a fifth of the levels and it often mistook the change from one guest to another: 29 levels were 24% of the gap off on average, and mostly too high. The tests of the method as it's run here weren't blind: the calculation, and our rules for which values count, were refined after results on those cases had been seen, though nothing was fitted to them. With earlier builds and no larger supercell, a blind test passed our mark on hydrogen in eight semiconductors, whose depths were 0.07 eV from measured ones on average (17% of the mean depth). Formation energies were checked only for 8 interstitial 3d metals in Si, and were 0.43 eV (16%) from measured ones on average, and mostly too low.", "formation_energies": "They are VASP's, all lowered by 0.01 eV, which is our DFT code's difference from it on single points at a charge of +1, each with its own elements. That is because VASP's PAW files here are lighter."}, "values": {"host_band_gap_in_HSE06_eV": 0.54, "stable_charges": [1, 0], "transition_levels": [{"charges": "+1/0", "rests_on": "a hydrogen-like model with r²SCAN's band mass", "above_valence_band_eV": 0.54, "below_conduction_band_eV": 0.0, "kind": "shallow donor"}], "formation_energy_with_fermi_level_at_valence_band_top_eV": {"+1": 2.29, "0": 2.83, "-1": 4.01}, "formation_energy_with_fermi_level_in_mid_gap_eV": 2.56, "growth_for_these_energies": {"favours_the_defect": "most", "chemical_potentials_from_elements_at_0_K_eV": {"H": -0.71}, "in_equilibrium_with": ["H₂ gas at 1000 K and 1 bar"]}}, "bader_charges": {"method": "Bader's partition of r²SCAN's density in our DFT code, on VASP's structures and spins, in units of e. They are usually much smaller than formal charges.", "doubt": "For this defect, or for many in silicon, our DFT code warned of the partition, or left some electrons in basins without a nucleus. So all these charges may be far off.", "by_the_cell's_charge": {"+1": {"guest": -0.61, "nearest_neighbours": [{"element": "Mo", "count": 2, "mean_charge": 0.25, "in_the_perfect_crystal": 0.18}, {"element": "Si", "count": 2, "mean_charge": 0.14, "in_the_perfect_crystal": -0.09}]}}}, "second_code": {"method": "Our DFT code repeated the stable states in r²SCAN as single points on VASP's structures and spins, with its own PAW files and its own energies of the elements. It then searched each for a lower electronic state, with the spin free and the atoms held. The structures, the band edges, any change in a larger supercell and any hydrogen-like estimate are taken from the first calculation, so those aren't checked.", "formation_energy_from_the_elements_in_mid_gap": {"VASP_eV": 1.86, "dft_eV": 1.85, "difference_as_percent": -0.3}, "search_by_charge": {"+1": "It found no state more than 0.05 eV lower."}}}, "HSE06": {"method": {"name": "HSE06 supercell at one k-point, with the atoms relaxed from where r²SCAN left them after a search in PBEsol, and corrected for its size, with r²SCAN's changes of energy in a larger supercell of 162 atoms at four k-points", "program": "Our DFT code, after the semilocal runs in VASP 6.6.1, with our own scripts for the search, the relaxations and the size correction", "known_error": "As it's run here, 10 levels of interstitial hydrogen were 0.06 eV from measured ones on average, or 23% of their mean depth. For impurities of all sorts it missed our pass mark in Ge, since it lacked over a fifth of the levels and it often mistook the change from one guest to another: 30 levels were 24% of the gap off on average, and mostly too high. The tests of the method as it's run here weren't blind: the calculation, and our rules for which values count, were refined after results on those cases had been seen, though nothing was fitted to them. With an earlier build of VASP, no larger supercell and the atoms held, a blind test passed our mark on hydrogen in eight semiconductors, whose depths were 0.09 eV from measured ones on average (20% of the mean depth)."}, "values": {"host_band_gap_eV": 0.54, "stable_charges": [1, 0], "transition_levels": [{"charges": "+1/0", "rests_on": "a hydrogen-like model with r²SCAN's band mass", "above_valence_band_eV": 0.54, "below_conduction_band_eV": 0.0, "kind": "shallow donor"}]}}, "DD-RSH-CAM": {"method": {"name": "DD-RSH-CAM supercell at one k-point, with the atoms relaxed from where r²SCAN left them after a search in PBEsol, and corrected for its size, with r²SCAN's changes of energy in a larger supercell of 162 atoms at four k-points", "program": "Our DFT code, after the semilocal runs in VASP 6.6.1, with our own scripts for the search, the relaxations and the size correction", "known_error": "As it's run here, 10 levels of interstitial hydrogen were 0.18 eV from measured ones on average, or 67% of their mean depth, and mostly too deep. We count that as a miss. For impurities of all sorts it missed our pass mark in Ge, since it lacked over a fifth of the levels and it often mistook the change from one guest to another: 30 levels were 23% of the gap off on average, and mostly too high. The tests of the method as it's run here weren't blind: the calculation, and our rules for which values count, were refined after results on those cases had been seen, though nothing was fitted to them. With an earlier build of VASP, no larger supercell and the atoms held, a blind test passed our mark on hydrogen in eight semiconductors, whose depths were 0.13 eV from measured ones on average (29% of the mean depth)."}, "values": {"host_band_gap_eV": 0.36, "stable_charges": [1, 0], "transition_levels": [{"charges": "+1/0", "rests_on": "a hydrogen-like model with r²SCAN's band mass", "above_valence_band_eV": 0.36, "below_conduction_band_eV": 0.0, "kind": "shallow donor"}]}}}, "agreement": "The functionals r²SCAN, HSE06 and DD-RSH-CAM agree that this defect can turn positive (a donor level), and that it is stable at a charge of +1 and 0. A level counts here however deep it is, and needn't dope the crystal. The one level that can be compared is (+1/0): r²SCAN, HSE06 and DD-RSH-CAM make it shallow by the same hydrogen-like model, and differ by under 1% of the gap. These results aren't independent: the hybrids start from r²SCAN's structures and spins, or from each other's, and try no other charge, and r²SCAN takes HSE06's band edges.", "formation_energy_from_the_elements_in_mid_gap": {"about": "The guest comes from its element at 0 K, and any atom that it replaces returns to its own, so no compound limits their chemical potentials. The Fermi level is in the middle of HSE06's gap, and each method has its own lowest charge there. The elements have r²SCAN's structures and magnetic orders in each method, but for weak moments and moves worth under 0.05 eV, and any change that r²SCAN found in a larger supercell is added in each. Unless it's noted otherwise, the r²SCAN and rev-vdW-DF2 values are VASP's, shifted by our DFT code's difference from it on single points in r²SCAN. The HSE06 value comes from the same code and supercells as its levels, with no dispersion forces. The rev-vdW-DF2 value comes from single points in VASP on r²SCAN's structures and spins, at each charge within 0.5 eV of the lowest in r²SCAN. HSE06's and rev-vdW-DF2's formation energies haven't been checked against measurements.", "r²SCAN": {"program": "VASP, shifted towards our DFT code", "charge": 1, "energy_eV": 1.85}, "HSE06": {"program": "our DFT code", "charge": 1, "energy_eV": 1.86, "by_charge_with_fermi_level_at_valence_band_top_eV": {"+1": 1.59}}, "rev-vdW-DF2": {"program": "VASP, shifted towards our DFT code", "charge": 1, "energy_eV": 1.9}, "agreement": {"on_the_sign": "they agree", "spread_eV": 0.05, "spread_as_percent_of_the_mean_size": 3}}, "explaining_quantities": {"about": "These are for the first supercell, and the charges that came out stable, except those whose energy is only an estimate. Each functional relaxes from the last one's structure, and stops once it's predicted to gain under 8 meV more (16 in r²SCAN, after its first step), so distances may be a few hundredths of an Å off its own minimum, or still the last one's. One k-point can split bonds that should be equal, by as much as 6% for a soft centre in a narrow gap, and so a splitting of that size doesn't show a real distortion. A guest's move off its site may be false too. Orbitals are Kohn–Sham ones at the supercell's one k-point, which misses the band edges, and count from that functional's own valence-band top with no correction for the cell's charge, so they aren't transition levels. The nearest atoms needn't all be bonded.", "host_band_edges_on_r²SCAN's_structure_with_the_mean_potentials_aligned": {"r²SCAN": {"valence_band_top_eV": 0.0, "conduction_band_bottom_eV": 0.16}, "HSE06": {"valence_band_top_eV": -0.21, "conduction_band_bottom_eV": 0.32}}, "host_static_permittivity_in_r²SCAN_principal_values": [47.0, 55.0, 55.0], "r²SCAN": {"moments_and_shares": "within VASP's atomic spheres", "by_charge": {"+1": {"no_atom_moved_in_this_functional": true, "nearest_atoms_Å": {"Si": [1.79, 1.8], "Mo": [1.85, 1.85]}, "largest_move_of_a_host_atom_Å": 0.16, "the_cell's_moment_μB": 0, "highest_filled_orbital": {"eV": -0.36, "percent_on_the_guest": 0}, "lowest_empty_orbital": {"eV": 0.55, "percent_on_the_guest": 0}}}}, "HSE06": {"moments_and_shares": "Hirshfeld's and Voronoi's, in our DFT code", "by_charge": {"+1": {"nearest_atoms_Å": {"Si": [1.81, 1.82], "Mo": [1.82, 1.82]}, "largest_move_of_a_host_atom_Å": 0.16, "the_cell's_moment_μB": 0, "highest_filled_orbital": {"eV": -0.38, "percent_on_the_guest": 0}, "lowest_empty_orbital": {"eV": 0.93, "percent_on_the_guest": 1}}}}, "DD-RSH-CAM": {"moments_and_shares": "Hirshfeld's and Voronoi's, in our DFT code", "by_charge": {"+1": {"nearest_atoms_Å": {"Si": [1.81, 1.81], "Mo": [1.83, 1.83]}, "largest_move_of_a_host_atom_Å": 0.16, "the_cell's_moment_μB": 0, "highest_filled_orbital": {"eV": -0.39, "percent_on_the_guest": 0}, "lowest_empty_orbital": {"eV": 0.73, "percent_on_the_guest": 1}}}}}, "structure": {"host": {"relaxed_in": "r²SCAN", "relaxed_by": "our DFT code", "cell": {"a": 4.584, "c": 6.577}, "sites": [["Mo", "3c", 0.5, 0, 0], ["Si", "6i", 0.1639, 0.3278, 0]], "starting_structure": "a calculated one from the Materials Project"}, "defect_in_r²SCAN": {"supercell_vectors_Å": [[0.0, -7.94, -6.577], [0.0, -7.94, 6.577], [-9.168, 0.0, -6.577]], "the_16_nearest_atoms_from_the_guest_by_charge_Å": {"+1": [["Si", -0.26, -1.33, 1.18], ["Si", 1.01, 0.9, -1.19], ["Mo", -0.24, 1.48, 1.09], ["Mo", -1.4, -0.52, -1.1], ["Si", 2.06, 0.17, 1.11], ["Si", 0.88, -1.87, -1.12], ["Si", -2.57, 0.17, 1.1], ["Si", -1.43, 2.13, -1.11], ["Mo", 2.04, -2.5, 1.09], ["Mo", 3.18, -0.51, -1.1], ["Mo", 0.89, -0.51, 3.27], ["Mo", 0.89, -0.51, -3.29], ["Si", -1.38, -3.16, -1.1], ["Si", 2.06, 2.78, 1.09], ["Si", -1.41, 0.82, 3.29], ["Si", -1.41, 0.82, -3.29]]}}}, "notes": {"on all the methods": ["Charges from +1 to −1 were calculated, in a supercell of 72 atoms whose images lie 10.3 Å apart. There, at one mean-value k-point, away from Γ, VASP relaxed 44 defect structures with PBEsol, and then, with r²SCAN, the best at each charge that the defect held. A relaxation stops, often at its first step in the second functional, once it is predicted to gain under 4 meV more in the first or 8 meV in the second (16 after its first step), and that gain is counted. One that runs out of steps may have up to 50 meV left. The size correction (after Kumagai and Oba) uses a static permittivity of 47 to 55 by axis. That permittivity may not be converged. Of the structures in PBEsol, 24 began from random places, at charges of +1 and 0, and eight of these came to no usable end. Where PBEsol left other forms near the best there, the lowest few were relaxed in r²SCAN too. Last, two in PBEsol began from the best structure of a nearby charge. That stage, with its finds carried to nearby charges, lowered the first supercell's own state by 0.15 eV at 0.", "Only the nearest neighbours are listed, so longer bonds may be left out.", "Every value leaves out spin–orbit coupling, which in r²SCAN hardly changes the host's gap.", "The host was relaxed with its symmetry kept. On a coarser k-mesh that both codes took, VASP's gap with the supercell's PAW files differs from our DFT code's in HSE06 by +0.002 eV (+0.4%), and in DD-RSH-CAM by −0.005 eV (−1.4%).", "DD-RSH-CAM's share of exact exchange comes from the electronic permittivity in r²SCAN, and wasn't made self-consistent. Fitted to the screening in the random-phase approximation on r²SCAN's bands, its inverse range is 1.50 Å⁻¹.", "The search can still miss a lower structure. In 91 settled defects of a random sample, twelve further random starting structures at each charge that they held lowered the least energy at some Fermi level by over 0.1 eV in 11, in r²SCAN's first supercell. The median of those falls was 0.4 eV (17% of the gap), and the largest 1.9 eV. Counting unstable charges too, 27 of 424 states fell by over 0.1 eV. This record's values include no such further random structures.", "At a charge of 0, the stage with random starts replaced the search's earlier state, for a gain of under 0.5 eV. That earlier state didn't go on to any larger supercell or hybrid, where it could be the lower. ", "To scale any error here, 0.1 eV is 19% of this crystal's gap in HSE06. The tests and other runs of ours that the methods' notes cite mostly used earlier builds of the programs."], "on r²SCAN": ["Aligned by the mean electrostatic potential, HSE06's valence-band top lies 0.21 eV below r²SCAN's, and its conduction-band bottom 0.16 eV above r²SCAN's, whose gap is 0.16 eV with the supercell's settings. Unless it is said below, a deep level stays put while those edges move, so its depth changes by that edge's shift.", "With r²SCAN, VASP also relaxed the states that are stable or nearly so in a larger supercell, of 162 atoms whose images lie 13.2 Å apart, and corrected them likewise. That changed their energies by +0.01 eV at +1. In that cell they and the perfect crystal were last relaxed with four k-points in place of one, which by itself changed their energies by up to 0.01 eV. The results include those changes, while the structures are the first cell's. Any other charge takes the change of the nearest one that was repeated. Counting from the valence-band top, the first cell alone gave (+1/0) shallow, under 0.01 eV from the conduction-band bottom by a hydrogen-like model.", "The level (+1/0) is shallow: no deeper state of its electron was found by a search that began in PBEsol, and a hydrogen-like model with a calculated band mass of 0.42 free-electron masses binds it by under 0.01 eV. No negative state was found to be stable in the gap (though the crossing (+1/−1) lies only 0.32 eV inside the conduction band).", "At a charge of +1, it has 2 Si at 1.80 Å and 2 Mo at 1.85 Å.", "At a charge of −1 it or the atoms near it can rearrange, but the best such structure that was found misses being stable by 0.64 eV where it comes nearest: it has 2 Si at 1.54 to 1.62 Å.", "H₂ is taken as no richer than at 1000 K and 1 bar, and all else is at 0 K.", "The chemical potentials rest on energies at 0 K in r²SCAN, by our DFT code, of the elements, the host and any competing phases, each relaxed within its symmetry and searched for lower magnetic states in small cells. Those phases were picked from lists of known and predicted crystals by earlier calculations and learned potentials' estimates, so one may have been missed. Unmeasured cells that seem to be only the host with a little of the guest weren't counted."], "on HSE06": ["Our DFT code then relaxed the perfect cell and four of the defect's structures in HSE06, on the same lattice. The perfect cell's atoms hardly moved. The valence-band top and the gap of 0.54 eV are HSE06's by our DFT code for the crystal's own cell, whose atoms were relaxed likewise, but on a k-mesh and with its symmetry kept. That hardly changed the gap.", "At each structure's end our DFT code searched for a lower electronic state, with the net spin free. The atoms were held in that search, so it can miss a state that is lower only once they have moved. For the states that count it found none more than 0.03 eV lower.", "With r²SCAN, VASP also relaxed the states that are stable or nearly so in a larger supercell, of 162 atoms whose images lie 13.2 Å apart, and corrected them likewise. That changed their energies by +0.01 eV at +1. In that cell they and the perfect crystal were last relaxed with four k-points in place of one, which by itself changed their energies by up to 0.01 eV. HSE06 wasn't run in that cell, and its energies at those charges are given the same changes. Any other charge takes the change of the nearest one that was repeated.", "As the Fermi level rises through the gap, the defect's charge goes from +1 to 0. (+1/0) is shallow: no deeper state of its electron was found, and a hydrogen-like model with a calculated band mass of 0.42 free-electron masses binds it by under 0.01 eV. No negative state was found to be stable in the gap (though the crossing (+1/−1) lies only 0.18 eV inside the conduction band).", "Counting from the valence-band top, the study from r²SCAN's energies, in the same gap, has (+1/0) shallow, under 0.01 eV from the conduction-band bottom by a hydrogen-like model.", "At a charge of +1, it has 2 Si at 1.82 Å and 2 Mo at 1.82 Å.", "At a charge of −1 it can rearrange, but the best such structure that was found misses being stable by 0.36 eV where it comes nearest: it has 2 Si at 1.57 to 1.62 Å and 1 Mo at 1.92 Å.", "The defect's own relaxation in HSE06 gained 0.00 eV at +1, 0.01 eV at 0 and 0.02 eV at −1.", "From H₂ gas at 1000 K and 1 bar, whatever else that would form, H⁺ costs 2.30 eV with the Fermi level at the valence-band top.", "A shallow level's depth isn't the hybrid's own, since the model takes the mass and permittivity that the study in r²SCAN used."], "on DD-RSH-CAM": ["Our DFT code then relaxed the perfect cell and four of the defect's structures in DD-RSH-CAM, on the same lattice. The perfect cell's atoms hardly moved. The valence-band top and the gap of 0.36 eV are DD-RSH-CAM's by our DFT code for the crystal's own cell, whose atoms were relaxed likewise, but on a k-mesh and with its symmetry kept. That hardly changed the gap. DD-RSH-CAM's share of exact exchange falls from 100% at short range to 4% at long range, which is the inverse of the crystal's electronic permittivity, and is half way between at 0.3 Å. Where a band edge is made of d levels whose shell isn't full, DD-RSH-CAM's gap can be far too wide: by 1 to 3 eV in the monoxides from MnO to NiO (Liu et al., 2020, J. Phys.: Condens. Matter 32, 015502). In our tests it is 0.7 eV too wide in TiO₂, whose shell is empty, and in LiCoO₂, whose cobalt has no moment, it is 6.5 eV where HSE06 gives 4.2.", "At each structure's end our DFT code searched for a lower electronic state, with the net spin free. The atoms were held in that search, so it can miss a state that is lower only once they have moved. For the states that count it found none more than 0.03 eV lower.", "With r²SCAN, VASP also relaxed the states that are stable or nearly so in a larger supercell, of 162 atoms whose images lie 13.2 Å apart, and corrected them likewise. That changed their energies by +0.01 eV at +1. In that cell they and the perfect crystal were last relaxed with four k-points in place of one, which by itself changed their energies by up to 0.01 eV. DD-RSH-CAM wasn't run in that cell, and its energies at those charges are given the same changes. Any other charge takes the change of the nearest one that was repeated.", "As the Fermi level rises through the gap, the defect's charge goes from +1 to 0. (+1/0) is shallow: no deeper state of its electron was found, and a hydrogen-like model with a calculated band mass of 0.42 free-electron masses binds it by under 0.01 eV. No negative state was found to be stable in the gap (though the crossing (+1/−1) lies only 0.23 eV inside the conduction band).", "Counting from the valence-band top, the study from r²SCAN's energies, in HSE06's gap of 0.5 eV, has (+1/0) shallow, under 0.01 eV from the conduction-band bottom by a hydrogen-like model.", "At a charge of +1, it has 2 Si at 1.81 Å and 2 Mo at 1.83 Å.", "At a charge of −1 it can rearrange, but the best such structure that was found misses being stable by 0.47 eV where it comes nearest: it has 2 Si at 1.58 to 1.62 Å and 1 Mo at 1.90 Å.", "The defect's own relaxation in DD-RSH-CAM gained 0.00 eV at +1, 0.01 eV at 0 and 0.02 eV at −1.", "From H₂ gas at 1000 K and 1 bar, whatever else that would form, H⁺ costs 2.36 eV with the Fermi level at the valence-band top.", "A shallow level's depth isn't the hybrid's own, since the model takes the mass and permittivity that the study in r²SCAN used."]}, "run_times": ["HSE06 single point, with a search for lower states, in our DFT code (72 atoms): 370 s on 8 vCPUs (AMD EPYC).", "HSE06 relaxation, with a search for lower states, in our DFT code, 5 runs (72 to 73 atoms): 224 to 1,592 s each on 8 vCPUs (AMD EPYC, Intel Xeon).", "HSE06 band edges of the host in our DFT code, 2 runs (9 atoms): 20 to 34 s each on 16 vCPUs (Intel Xeon).", "HSE06 relaxation of the host's own cell in our DFT code (9 atoms): 14 s on 8 vCPUs (AMD EPYC).", "DD-RSH-CAM single point, with a search for lower states, in our DFT code (72 atoms): 1,313 s on 8 vCPUs (Intel Xeon).", "DD-RSH-CAM relaxation, with a search for lower states, in our DFT code, 5 runs (72 to 73 atoms): 292 to 3,237 s each on 8 vCPUs (Intel Xeon).", "DD-RSH-CAM band edges of the host in our DFT code, 2 runs (9 atoms): 29 to 42 s each on 16 vCPUs (Intel Xeon).", "DD-RSH-CAM relaxation of the host's own cell in our DFT code (9 atoms): 30 s on 8 vCPUs (Intel Xeon).", "HSE06 single point of a reference in our DFT code (2 atoms): 5 s on 8 vCPUs (AMD EPYC).", "DD-RSH-CAM single point of a reference in our DFT code (2 atoms): 14 s on 8 vCPUs (Intel Xeon).", "r²SCAN single point, with a search for lower states, in our DFT code, 2 runs (72 to 73 atoms): 59 to 139 s each on 8 vCPUs (Intel Xeon).", "r²SCAN single point of a reference in our DFT code (2 atoms): 4 s on 8 vCPUs (AMD EPYC)."]}